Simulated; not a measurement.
{"formula": "GeNbSe4", "space_group": "P2_1", "property": "band gap", "method": {"name": "HSE06, without phonons or spin–orbit coupling, but for the values that name the coupling", "program": "dft", "known_error": "In our tests on 150 semiconductors to which it gave 1 to 4 eV, HSE06 missed the measured gap by 0.3 eV on average, and was up to about 1 eV too narrow in ionic ones."}, "notes": ["HSE06's band edges were sought on its k-mesh, at points where the ground state's bands lie at or near their edges, and where its own levels pointed to a narrower gap. So a place that symmetry doesn't fix is usually taken from those bands, and is only rough.", "Coordinates of k are in the reciprocal axes of the conventional cell."], "values": {"band_gap_eV": 1.28, "gap_type": "indirect", "valence_top_at": "near k = (0.24, 0.41, −0.55)", "conduction_bottom_at": "Γ", "least_direct_gap_eV": 1.35, "least_direct_gap_at": "Γ", "band_gap_with_spin_orbit_eV": 1.27}, "structure": {"cell": {"a": 7.122, "b": 10.252, "c": 7.868, "beta": 103.15}, "sites": [["Ge", "2a", 0.1286, 0, 0.041], ["Ge", "2a", 0.3553, 0.4917, 0.9517], ["Nb", "2a", 0.0475, 0.1966, 0.8079], ["Nb", "2a", 0.393, 0.6954, 0.187], ["Se", "2a", 0.0505, 0.4627, 0.736], ["Se", "2a", 0.1065, 0.7734, 0.9352], ["Se", "2a", 0.2068, 0.5151, 0.3224], ["Se", "2a", 0.2466, 0.7108, 0.4709], ["Se", "2a", 0.2674, 0.2223, 0.5664], ["Se", "2a", 0.3022, 0.0242, 0.7057], ["Se", "2a", 0.3838, 0.2637, 0.039], ["Se", "2a", 0.4311, 0.9653, 0.2499]], "relaxed_in": "r²SCAN+rVV10", "starting_structure": "a calculated one from the Alexandria database"}, "ground_state": {"method": "r²SCAN+rVV10", "program": "dft", "energy_above_hull_meV_per_atom": 54, "band_gap_eV": 0.78, "magnetic_order": "none"}, "notes_on_the_results": {"notes": ["The gap with spin–orbit coupling is HSE06's, less the 0.01 eV that the coupling takes from the gap in r²SCAN on this structure.", "The remaining notes are on the crystal's structure and ground state.", "The crystal's relaxation began in space group Cmc2_1 with 12 atoms in the primitive cell, and didn't keep that symmetry."]}, "run_times": {"this_property": ["HSE06 single point with band energies (24 atoms, 36 k-points, bands at 3 k-points): 9.3 min on 32 vCPUs (Intel Xeon).", "HSE06 single point (24 atoms, 36 k-points): 13 min on 32 vCPUs (Intel Xeon).", "r²SCAN single point, 2 runs (24 atoms): 51 s (20 k-points) and 3.7 min (72 k-points) on 4 vCPUs (Intel Xeon).", "r²SCAN single point with band energies, 3 runs (24 atoms, 40 k-points): from 2.9 min (bands at 15 k-points) to 8.3 min (bands at 109 k-points) on 4 vCPUs (Intel Xeon), summing to 14 min.", "r²SCAN+SOC single point with band energies (24 atoms, 36 k-points, with a search for the band edges over many further k-points): 1.7 h on 16 vCPUs (Intel Xeon).", "Together these used 41 vCPU-hours."]}}